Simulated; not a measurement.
{"formula": "La2O2Te", "space_group": "I4/mmm", "property": "the band gap in the modified Becke–Johnson potential, a semilocal stand-in for a hybrid", "method": {"name": "the mBJ potential, starting from the crystal as relaxed in r²SCAN", "program": "VASP 6.6.1", "run_in": "mBJ", "in_general": "Tran and Blaha's potential (2009) is made for gaps. It is self-consistent on the ground state's structure and magnetic order, without spin–orbit coupling. In our tests against measured gaps, it erred by 0.2 eV without bias for 29 common s–p semiconductors, where r²SCAN was 0.55 too low. mBJ averaged 0.7 too low for wide-gap insulators, 0.4 for empty d shells and 1.3 for copper(I). Open d shells can be far off. VASP gives the potential and its levels, and our own scripts find the band edges.", "caveats": ["The authors of mBJ fitted its two parameters to the measured band gaps of 23 solids, and this crystal may have been among them."]}, "structure": {"cell": {"a": 4.131, "c": 13.159}, "sites": [["La", "4e", 0, 0, 0.3409], ["O", "4d", 0, 0.5, 0.25], ["Te", "2a", 0, 0, 0]], "relaxed_in": "r²SCAN", "starting_structure": "a measured one from the Crystallography Open Database"}, "values": {"band_gap_in_mBJ_in_eV": 2.36, "excess_of_the_least_direct_gap_over_the_band_gap_in_mBJ_in_eV": 0.15}, "notes_on_the_results": {"notes": ["Band gap in mBJ, by VASP, on the structure that r²SCAN gave: 2.36 eV, indirect, from a point near k = (0.29, 0, 0) to the zone-boundary point k = (0, 0, 1). The least direct gap is 2.51 eV, at the zone-boundary point k = (0, 0, 1). Here k is in the reciprocal axes of the conventional cell.", "The potential's strength c, which follows from the cell's mean of |∇ρ|/ρ, is 1.27. Becke and Johnson's own potential has c = 1.", "Band gap in r²SCAN itself, by our DFT code in the ground state: 2.46 eV, indirect, from a point near k = (0.3, 0, 0) to the zone-boundary point k = (0, 0, 1)."]}, "run_times": {"this_calculation": ["VASP, mBJ ground state and band-edge search (5 atoms, 100 k-points): 71 s on 16 vCPUs (AMD EPYC)."]}}